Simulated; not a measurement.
{"formula": "K3EuGe2O7", "space_group": "P6_3/mmc", "property": "band gap", "method": {"name": "HSE06, without phonons or spin–orbit coupling", "program": "dft", "known_error": "We have no test on trivalent europium, whose empty 4f level may set the gap, and in our tests on three chalcogenides of divalent europium, whose gaps start from 4f levels, HSE06 was 1 to 1.5 eV narrower than the measured gap."}, "notes": ["HSE06 with spin–orbit coupling isn't set up here for magnets.", "Spin–orbit coupling, which is left out, splits a partly filled f shell, and may change this gap markedly.", "The remaining notes are on the crystal's structure and ground state.", "r²SCAN puts Eu's filled 4f levels too high, which narrows the gap of a compound of divalent Eu or closes it, and its volume can be 5% too small. It also binds trivalent Eu too weakly, by about 0.6 eV for each Eu atom beyond its usual error, in our test against measurement.", "r²SCAN can choose the wrong magnetic order, or give one to a crystal that really has none."], "caution": "The crystal's structure or ground state is in some doubt; see the notes after the results.", "values": {"band_gap_eV": 3.78, "gap_type": "direct", "valence_top_at": "Γ", "conduction_bottom_at": "Γ", "least_direct_gap_eV": 3.78, "band_gap_with_spin_orbit_eV": null}, "structure": {"cell": {"a": 5.996, "c": 14.838}, "sites": [["K", "2b", 0, 0, 0.25], ["K", "4f", "1/3", "2/3", 0.5837], ["Eu", "2a", 0, 0, 0], ["Ge", "4f", "1/3", "2/3", 0.1311], ["O", "2c", "1/3", "2/3", 0.25], ["O", "12k", 0.1742, 0.3484, 0.0948]], "relaxed_in": "r²SCAN", "starting_structure": "a guess, made by putting other elements into another crystal's structure, and relaxing or resizing it with learned potentials"}, "ground_state": {"method": "r²SCAN", "program": "dft", "energy_above_hull_meV_per_atom": 0, "band_gap_eV": 0.7, "magnetic_order": "ferromagnetic", "kind_of_order_is_decided_in_this_method": false}, "notes_on_the_results": {"notes": ["Both edges belong to the majority spin.", "The remaining notes are on the crystal's structure and ground state.", "Its Eu has a moment of about 6 μB, which marks it as trivalent, or nearly so. The real trivalent ion has no moment in its ground state, since its orbital moment, which is left out here, cancels its spin. r²SCAN also puts its one empty majority-spin 4f level at or just above the Fermi level, which closes any real gap or makes it far too narrow.", "The magnetic order is undecided, since the lowest states are too close to rank with confidence.", "The gap depends on the order: in r²SCAN and on the same k-points, another state, with opposed spins and no net moment, has a gap that is 0.08 eV wider."]}, "run_times": {"this_property": ["HSE06 single point with band energies (26 atoms, 32 k-points, bands at 2 k-points, spin-polarised): 2.2 min on 16 vCPUs (Intel Xeon)."]}}